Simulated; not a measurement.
{"formula": "CdBeTe2", "space_group": "I-42d", "property": "point defect", "of": {"defect": "Li on Be's site"}, "method": {"name": "HSE06 supercell at one k-point, with the atoms held where r²SCAN+rVV10 left them after a search in PBEsol, and corrected for its size", "program": "VASP 6.6.1, with our DFT code for the band gap and the permittivities, and pydefect 0.10.1 for the correction"}, "notes": ["Charges from +1 to −1 were calculated, in a supercell of 48 atoms whose images lie 11.4 Å apart. There, at one mean-value k-point, away from Γ, VASP relaxed eight defect structures with PBEsol, and then, with r²SCAN+rVV10, the best at each charge that the defect held. A relaxation stops, often at its first step in the second functional, once it is predicted to gain under 4 meV more in the first or 8 meV in the second, and that gain is counted. One that runs out of steps may have up to 50 meV left. The size correction (after Kumagai and Oba) uses a static permittivity of 9.6 to 10.0 by axis.", "Only the nearest neighbours are listed, so longer bonds may be left out.", "The remaining notes are on the crystal's structure and ground state.", "The gap in r²SCAN+rVV10 is typically 20 to 30% too narrow, by our tests.", "With spin–orbit coupling a gap in r²SCAN+rVV10 is usually too narrow, so it needn't be nearer the real one than the gap without."], "caution": "Some of these results are doubtful; see the notes after them.", "values": {"host_band_gap_eV": 2.73, "stable_charges": [0, -1], "transition_levels": [{"charges": "0/-1", "above_valence_band_eV": null, "below_conduction_band_eV": null}]}, "structure": {"cell": {"a": 6.141, "c": 11.774}, "sites": [["Cd", "4a", 0, 0, 0], ["Be", "4b", 0, 0, 0.5], ["Te", "8d", 0.3002, 0.25, 0.125]], "relaxed_in": "r²SCAN+rVV10", "starting_structure": "a calculated one from the Alexandria database"}, "ground_state": {"method": "r²SCAN+rVV10", "program": "our DFT code", "energy_above_hull_meV_per_atom": 18, "magnetic_order": "none"}, "notes_on_the_results": {"notes": ["VASP then ran HSE06 on two of the defect's structures and on the perfect cell, with the atoms held. Those are the states that were stable in r²SCAN or might become so, and the hybrid hasn't tested any other charge. The valence-band top is the perfect cell's highest level, moved by r²SCAN's step from its k-point to the true top, and the gap of 2.7 eV is HSE06's by our DFT code. These values leave out spin–orbit coupling, which narrows the ground state's gap by 0.26 eV.", "A carrier is widely spread in the hybrid. In so small a cell its exchange with itself and the size correction then make its level too deep, so that isn't settled. In our tests such acceptors came out 0.15 to 0.35 eV deeper than measured.", "As the Fermi level rises through the gap, the defect's charge goes from 0 to −1. (0/−1) isn't settled, and came out 0.19 eV above the valence-band top and 2.54 eV below the conduction-band bottom. No positive state was found to be stable in the gap.", "Counting from the valence-band top, the study from r²SCAN+rVV10's energies, in the same gap, has (0/−1) at 0.09 eV.", "At a charge of −1, it has 4 Te at 2.61 Å, where Be had 4 Te at 2.46 Å. At a charge of 0, with one unpaired electron and 40% of the atoms' spin on five Te, it has 4 Te at 2.60 to 2.65 Å, where Be had 4 Te at 2.46 Å.", "At a charge of 0 a carrier has a wide orbital, which in so small a cell gains up to 0.10 eV too much by exchange with itself, so it may be bound that much less.", "HSE06 often makes so wide a gap too narrow, by a few tenths of an eV or, in the widest, by over 2 eV, so levels may lie further from one edge or both than is given, and one just inside the true gap may be missed."], "on_the_method": {"known_error": "Only two deep acceptors' levels were checked, which were 0.06 and 0.13 eV deeper than measured."}}, "run_times": {"this_property": ["Our DFT code, r²SCAN single point, 2 runs (8 atoms): 7 s (75 k-points) and 13 s (200 k-points) on 4 vCPUs (AMD EPYC).", "Our DFT code, r²SCAN single point with band energies, 3 runs (8 atoms, 75 k-points): from 10 s (bands at 9 k-points) to 19 s (bands at 49 k-points) on 4 vCPUs (AMD EPYC), summing to 39 s.", "Our DFT code, HSE06 single point with band energies (8 atoms, 75 k-points, bands at 3 k-points): 84 s on 16 vCPUs (AMD EPYC).", "Our DFT code, r²SCAN single point with band energies (8 atoms, 5×5×5 k-mesh, bands at 4 k-points): 8 s on 4 vCPUs (AMD EPYC).", "Our DFT code, r²SCAN DFPT Γ-point phonons, permittivity and Born charges with their ground state (8 atoms, 75 k-points, further k-points of its own for the field's response): 38 s on 16 vCPUs (AMD EPYC).", "pydefect, finite-size charge corrections, 8 runs: 2 to 3 s each on 4 vCPUs (Intel Xeon), summing to 18 s.", "Its runs, timed or not, include those on the perfect crystal, and the semilocal search for the defect's structures."]}}